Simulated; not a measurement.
{"formula": "Mg14MnVO16", "space_group": "P4/mmm", "property": "phonon spectrum", "method": {"name": "harmonic phonons by finite displacements in r²SCAN+U", "program": "The DFT code for the forces and phonopy 4.13 for the interpolation, with our own scripts for the force constants and sums", "known_error": "In our tests of r²SCAN on magnetic insulators, mostly with a U, the highest optical frequency at Γ, without any longitudinal shift, was typically 1% from the measured one and at worst 35% (17 crystals), and the entropy, which lacks the spins' part, up to 22% too low (4)."}, "notes": ["The force constants are from frozen waves at 9 distinct wavevectors, on a superlattice that is at least 16 Å across.", "The LO–TO splitting is from Born charges and ε∞ found by perturbation theory with PBEsol+U, on the crystal as relaxed in PBEsol+U, with a U of 3.9 eV on Mn and 2.4 eV on V, so the longitudinal modes and the highest frequency are less sure than the rest.", "The optical frequencies at Γ are without the shift of the longitudinal modes.", "The sums over the modes are given whether or not the crystal survives to each temperature, and leave out anharmonicity, thermal expansion and the spins' part.", "But for a few atoms, the crystal's cell is nearly 16 copies of a smaller one.", "The smaller cell's bands and phonon branches are folded into this one's zone, so a gap may be direct, or a state or mode lie at Γ, only by that folding.", "An instability between the calculated wavevectors could be missed, as could a weak one to a uniform strain.", "The Debye temperature is that of a Debye spectrum with the same mean frequency, and can lie far from the usual one, which rests on the sound waves.", "The dispersion's lines are in the reciprocal axes of the conventional cell, and run from Γ up to the wave that doubles the primitive cell. A point with * is interpolated, which is least sure for the lowest branches, and can make a real mode imaginary. At ζ = 0 the longitudinal modes have their shift for that direction. Only the lowest and the highest modes are listed, and … stands for the rest.", "The remaining notes are on the crystal's structure and ground state.", "In our tests on oxides, the gap in r²SCAN with a U missed measured ones by 0.5 eV on average, and was about as often too wide as too narrow.", "r²SCAN+U can choose the wrong magnetic order, or give one to a crystal that really has none."], "caution": "The crystal's structure or ground state is in some doubt; see the notes after the results.", "structure": {"cell": {"a": 8.465, "c": 4.233}, "sites": [["Mg", "2e", 0, 0.5, 0.5], ["Mg", "4k", 0.2506, 0.2506, 0.5], ["Mg", "4l", 0.2521, 0, 0], ["Mg", "4n", 0.2492, 0.5, 0], ["Mn", "1b", 0, 0, 0.5], ["V", "1d", 0.5, 0.5, 0.5], ["O", "1a", 0, 0, 0], ["O", "1c", 0.5, 0.5, 0], ["O", "2f", 0, 0.5, 0], ["O", "4j", 0.25, 0.25, 0], ["O", "4m", 0.2568, 0, 0.5], ["O", "4o", 0.2462, 0.5, 0.5]], "relaxed_in": "r²SCAN+U (U = 1.7 eV on Mn and 1 eV on V)", "starting_structure": "a calculated one from the Materials Project"}, "values": {"has_imaginary_modes": false, "highest_frequency_cm-1": 688, "optical_frequencies_at_gamma_cm-1": [171, 183, 183, 205, 213, 213, 216, 220, 229, 231, 231, 254, 260, 277, 277, 286, 286, 286, 295, 295, 302, 313, 313, 319, 322, 322, 322, 322, 327, 334, 339, 350, 350, 353, 365, 368, 368, 368, 368, 369, 371, 380, 381, 381, 390, 390, 392, 399, 400, 400, 401, 406, 407, 409, 409, 415, 415, 417, 418, 425, 426, 430, 430, 433, 433, 440, 440, 440, 446, 460, 466, 466, 470, 476, 484, 484, 493, 494, 498, 498, 498, 531, 531, 532, 541, 572, 576, 576, 594, 594, 615, 631, 635], "highest_longitudinal_frequency_at_gamma_cm-1": 686, "frequencies_at_zone_boundary_cm-1": {"X": [112, 112, 115, 116, 168, 168, 200, 204, 209, 219, 222, 223, 233, 250, 254, 256, 266, 267, 268, 284, 285, 294, 301, 304, 306, 307, 310, 311, 312, 314, 340, 341, 343, 344, 351, 353, 356, 356, 362, 370, 371, 379, 383, 387, 387, 389, 390, 391, 394, 394, 396, 396, 396, 399, 409, 410, 410, 411, 411, 414, 415, 420, 421, 422, 430, 430, 432, 440, 441, 441, 455, 462, 464, 465, 470, 472, 472, 472, 495, 507, 508, 510, 516, 518, 527, 530, 531, 536, 560, 562, 599, 601, 634, 635, 676, 682], "M": [137, 137, 142, 151, 155, 161, 168, 168, 211, 211, 245, 248, 249, 249, 253, 262, 274, 274, 283, 283, 286, 288, 292, 292, 295, 296, 297, 297, 302, 302, 306, 306, 352, 352, 364, 364, 372, 372, 374, 376, 377, 381, 384, 385, 387, 387, 390, 390, 391, 391, 397, 402, 402, 404, 405, 406, 406, 406, 408, 408, 412, 417, 419, 425, 425, 427, 429, 436, 441, 441, 443, 443, 464, 467, 480, 485, 486, 486, 487, 487, 513, 513, 518, 518, 521, 535, 540, 540, 562, 562, 565, 569, 663, 663, 683, 688], "Z": [177, 177, 212, 212, 223, 223, 223, 254, 254, 254, 258, 260, 265, 265, 266, 266, 267, 267, 270, 270, 284, 284, 303, 307, 312, 312, 316, 317, 319, 322, 326, 336, 339, 339, 343, 344, 344, 346, 347, 351, 351, 353, 353, 357, 357, 359, 369, 369, 376, 383, 386, 395, 395, 398, 398, 402, 404, 404, 404, 420, 421, 423, 423, 425, 434, 435, 437, 437, 443, 447, 449, 483, 483, 484, 484, 493, 499, 499, 501, 525, 525, 539, 544, 556, 558, 558, 567, 567, 574, 574, 584, 595, 606, 607, 624, 639], "A": [181, 181, 221, 227, 227, 231, 231, 236, 237, 244, 246, 247, 249, 249, 251, 254, 264, 273, 273, 283, 283, 285, 286, 287, 287, 287, 319, 319, 323, 323, 330, 335, 360, 360, 368, 369, 369, 371, 372, 372, 372, 374, 374, 374, 377, 379, 386, 386, 386, 386, 388, 390, 390, 390, 390, 390, 396, 401, 409, 412, 412, 412, 420, 420, 425, 426, 426, 433, 436, 445, 445, 461, 462, 468, 470, 477, 477, 484, 502, 503, 518, 518, 538, 538, 541, 546, 557, 558, 589, 598, 611, 611, 624, 624, 646, 649], "R": [182, 184, 213, 216, 222, 227, 234, 249, 253, 254, 260, 261, 261, 261, 262, 263, 268, 269, 274, 280, 281, 283, 283, 285, 286, 293, 296, 298, 334, 334, 335, 338, 343, 348, 349, 350, 350, 352, 354, 355, 355, 358, 364, 371, 377, 381, 382, 383, 384, 385, 386, 387, 391, 393, 395, 396, 400, 402, 404, 407, 414, 418, 420, 430, 434, 447, 448, 454, 455, 458, 463, 466, 466, 467, 468, 478, 481, 497, 500, 500, 510, 511, 530, 536, 564, 571, 571, 572, 576, 582, 601, 602, 612, 615, 638, 643]}, "dispersion_cm-1": {"(ζ, 0, 0)": {"ζ = 0": [0, 0, 0, 171, 183, 184, 205, 213, 213, 216, 220, 229, 231, 231, 254, 260, 277, 277, 286, 286, 286, "…", 594, 615, 631, 635, 686], "ζ = 1/4*": [59, 59, 88, 157, 159, 188, 196, 213, 216, 224, 226, 227, 238, 244, 250, "…", 597, 625, 635, 655, 686], "ζ = 1/2": [112, 112, 115, 116, 168, 168, 200, 204, 209, 219, 222, 223, 233, 250, 254, "…", 601, 634, 635, 676, 682]}, "(ζ, ζ, 0)": {"ζ = 0": [0, 0, 0, 171, 183, 184, 205, 213, 213, 216, 220, 229, 231, 231, 254, 260, 277, 277, 286, 286, 286, "…", 594, 615, 631, 635, 686], "ζ = 1/4*": [72, 84, 129, 158, 162, 170, 181, 197, 214, 222, 223, 236, 245, 252, 259, "…", 580, 580, 639, 651, 663, 688], "ζ = 1/2": [137, 137, 142, 151, 155, 161, 168, 168, 211, 211, 245, 248, 249, 249, 253, 262, 274, 274, 283, 283, 286, "…", 565, 569, 663, 663, 683, 688]}, "(0, 0, ζ)": {"ζ = 0": [0, 0, 0, 171, 183, 183, 205, 213, 213, 216, 220, 229, 231, 231, 254, 260, 277, 277, 286, 286, 286, 295, 295, "…", 594, 594, 615, 631, 635, 683], "ζ = 1/4": [114, 114, 170, 196, 196, 201, 224, 224, 225, 242, 242, 245, 250, 258, 260, 263, 270, 270, 280, 280, 283, "…", 599, 599, 620, 633, 638, 677], "ζ = 1/2": [177, 177, 212, 212, 223, 223, 223, 254, 254, 254, 257, 259, 265, 265, 266, 266, 267, 267, 270, 270, 284, 284, 303, "…", 595, 606, 607, 624, 639]}}, "density_of_states": {"bin_width_cm-1": 40, "percent_of_modes": [0, 0, 1, 1, 3, 5, 9, 11, 8, 17, 16, 9, 6, 5, 5, 2, 2, 1]}, "mean_frequency_cm-1": 387, "mean_frequency_by_element_cm-1": {"Mg": 343, "Mn": 227, "V": 293, "O": 440}, "debye_temperature_of_the_mean_frequency_K": 741, "widest_gap_cm-1": 0, "zero_point_energy_meV_per_atom": 71.9, "vibrational_free_energy_meV_per_atom": {"50 K": 72, "100 K": 71, "200 K": 67, "298 K": 56, "600 K": -14, "1000 K": -162}, "vibrational_entropy_J_per_K_mol_atoms": {"50 K": 0.2, "100 K": 1.6, "200 K": 7.7, "298 K": 14.3, "600 K": 29.1, "1000 K": 41.3}, "isochoric_heat_capacity_J_per_K_mol_atoms": {"50 K": 0.6, "100 K": 4.5, "200 K": 13.8, "298 K": 18.6, "600 K": 23.1, "1000 K": 24.3}, "isochoric_specific_heat_at_298_K_J_per_g_K": 0.85, "mean_on_site_force_constant_N_per_m": {"Mg": 184, "Mn": 194, "V": 293, "O": 193}, "rms_displacement_along_one_axis_at_298_K_Å": {"Mg": 0.064, "Mn": 0.062, "V": 0.053, "O": 0.064}, "rms_displacement_along_one_axis_at_0_K_Å": {"Mg": 0.047, "Mn": 0.039, "V": 0.036, "O": 0.051}, "rms_displacement_by_axis_at_298_K_Å": {"Mg": {"c": 0.064, "perpendicular to c": 0.064}, "Mn": {"c": 0.059, "perpendicular to c": 0.064}, "V": {"c": 0.052, "perpendicular to c": 0.054}, "O": {"c": 0.064, "perpendicular to c": 0.064}}}, "ground_state": {"method": "r²SCAN+U", "program": "dft", "energy_above_hull_meV_per_atom": 20, "magnetic_order": "antiferromagnetic"}, "notes_on_the_results": {"notes": ["The zone's boundary is listed only where a wave doubles the cell. The softest mode there has 45% of its kinetic energy on Mg, 30% on O and 24% on Mn, and moves the atoms mostly perpendicular to c. Mn moves furthest.", "The spectrum has no gap wider than 6 cm⁻¹.", "The forces are those of its calculated antiferromagnetic order at 0 K.", "The remaining notes are on the crystal's structure and ground state.", "The lowest calculated mixture of competing phases rests on the fitted energy of Mn, with which that metal's compounds are usually off by 0.1 eV for each of its atoms, and seldom by over 0.3. Alloys and other metal-rich compounds of Mn are left out in r²SCAN+U, and one of them might lower the mixture."]}, "run_times": {"this_property": ["r²SCAN+U single point, 110 runs (spin-polarised): from 34 s (64 atoms, 4×4×4 k-mesh) to 13 min (128 atoms, 32 k-points) on 16 vCPUs, summing to 6.4 h.", "PBEsol+U single point, 2 runs (64 atoms, spin-polarised): 20 s (3×3×3 k-mesh) and 45 s (5×5×5 k-mesh) on 16 vCPUs (Intel Xeon).", "PBEsol+U relaxation (64 atoms, 3×3×3 k-mesh, spin-polarised, 5 steps): 22 s on 16 vCPUs (Intel Xeon).", "PBEsol+U single point with band energies, 3 runs (64 atoms, 5×5×5 k-mesh, spin-polarised): from 25 s (bands at 9 k-points) to 82 s (bands at 19 k-points) on 16 vCPUs, summing to 2.9 min.", "PBEsol+U DFPT permittivity and Born charges with their ground state (64 atoms, 36 k-points, further k-points of its own for the field's response, spin-polarised): 2.5 min on 16 vCPUs (Intel Xeon).", "phonopy, phonon spectrum and thermal properties from given force constants (32 atoms): 7 s on 4 vCPUs (AMD EPYC).", "phonopy, phonon density of states from given force constants (32 atoms): 4 s on 4 vCPUs (AMD EPYC).", "phonopy, phonon dispersion from given force constants (32 atoms): 3 s on 4 vCPUs (AMD EPYC).", "Together these used 105 vCPU-hours."]}}